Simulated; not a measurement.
{"what": "the Si 2p and O 1s XPS lines at a defect", "defect": "one of the stack's own Si–Si bonds", "passivant": "2 H", "place": "1.2 Å into the Si from interface 1, Si(001) under nitrided SiO₂", "stack": "nitrided SiO₂ on Si(001)", "series": ["XPS lines: the passivants of one bond (at Si128–Si129, one of the stack's own Si–Si bonds) in a stack of nitrided SiO₂ on Si(001), by the passivant"], "model": "The clean cell has 262 atoms and is 12.2 × 12.2 Å in the plane. It repeats 18 Å of Si and 12 Å of amorphous SiO₂, with no vacuum. In the plane the Si has r²SCAN's lattice constant (a = 5.444 Å). The film is one small, fully bonded network of about 2.3 g/cm³, which stands in for the glass. It has six N atoms near interface 1 and three near interface 2, but its band edges and permittivity are taken as the pure oxide's. The channel's atoms with one, two and three bonds to O or N number 4, 4 and 2 at interface 1, and 4, 6 and 1 at interface 2. The cell is one of 48 networks that were annealed by switching bonds under a model of springs, with five H atoms on chosen sorts of site. The learned potential PET-MAD relaxed the lowest, and r²SCAN chose among eight for a low energy, a clean gap, a small field in the channel and a usual density. The cell was aged until 47 anneals and pushes with PET-MAD proposed nothing that r²SCAN put 0.01 eV lower. r²SCAN then relaxed its atoms and its period. A real interface has many local structures, and this is only one.", "method": "XPS binding energies by ΔSCF in VASP 6.6.1, with plane waves to 420 eV and PAW potentials, in the screened hybrid HSE06, the meta-GGA r²SCAN and the GGA PBEsol, each self-consistent. A binding energy is the total energy with one core electron taken from one atom, less the ground state's, with the atoms held. The valence electrons relax about the hole. The hole is spherical and has no spin, and the other core electrons are frozen, so there are no multiplets, spin–orbit splittings, satellites or widths. The structures were relaxed beforehand in our DFT code's HSE06. The runs have the one k-point (¼, ¼, ¼). The electron leaves the cell, and the hole's periodic images are removed by this study's own solution of Komsa and Pasquarello's model, with the layers' calculated optical permittivities. That leaves a lone hole at its nearest interface, with the thick layer on each side going on for ever, and with any layer of under 8.5 Å between them as it is. No layer has free carriers. The defect has the lowest form that a search found near its site, from starts that were built by rule or proposed by learned potentials. It's named as it was built, and its bonds show what it became. Only a few of the added and near atoms have a hole. Most near ones were picked for a bond to an added atom or for the largest change of their potential in our DFT code, so they aren't typical. Each charge has the spin that a search for lower electronic states found in our DFT code, and keeps it with the hole. Of the charges that stayed at the defect, those given are up to three that HSE06 has lowest as the Fermi level crosses the gap of Si, with the one at its top, and the neutral one of a bare O vacancy. None under −4 was tried, and those over +4 only for some impurities and added protons. The defect's own images are removed by that model too, with static permittivities, and its cell is lined up with the clean stack at the far atoms. The PAW files are H, N, O and Si_GW. VASP's warning from BRMIX comes once, as a charged cell's run starts from neutral atoms' densities, and is harmless there. Where mixing didn't settle, a run went on by direct minimisation, and any error from FEXCP is that first try's.", "known_errors": "Against measurements, this study's HSE06 values (r²SCAN's at metals) were off on average by 0.32 eV (28.4%) in 55 shifts of atoms at interfaces or defects (with the right sign in 50 of the 51 of 0.3 eV or more), 0.33 eV (12.1%) in 16 shifts between layers (with the right sign in 16 of the 16 of 0.3 eV or more) and 0.42 eV (42% of a typical shift of 1 eV) in 38 lines counted from another element's or from a metal's Fermi level. Our marks are 25% with nine right signs in ten for each of the first two groups, and 0.5 eV for the third. By those, the first misses. Without GeO₂'s values, whose miss led us to change Ge's PAW file, the first group was 0.29 eV (26.6%) off, and the first misses. 49 more measured values have no calculated one. A measured peak's assignment to a bonding is itself often inferred, and some were measured on another shell, as Ga's and Ge's 3d. Of the shifts in the first two groups, Si's 36 were 0.20 eV (10.8%) off; O's 12 were 0.50 eV (32.1%) off. As a test of the frozen core, HSE06's shifts between gas molecules were set against all-electron ΔSCF in PySCF: Si 2p was, on average over 5 shifts, 0.26 eV (12%) too large; O 1s was, on average over 15 shifts, 0.02 eV (1%) off. In r²SCAN, a cell of twice the area moved six shifts in three clean stacks by up to 0.04 eV (4% of a shift of 1 eV), and a 4 × 4 mesh of k-points by up to 0.01. A shift between two layers includes this model's interface dipole. Its error can only be judged from the band offsets, which have the functional's own error too. Over this study's defects the size checks average 0.02, 0.03 and 0.07 eV at charges 0, ±1 and ±2 (about 9, 3 and 6% of the initial-state changes), though far-reaching forms have none. At ±3 and ±4, where few have one, the correction for the defect's images averages 0.4 eV (25%). No higher charge has one, so those are the least sure. ", "conventions": "A shift is positive where the binding energy is higher, and counts from a layer's mean line in the clean stack: Si 2p from that of the Si and O 1s from that of the amorphous SiO₂. A mean line is that of the layer's regular inner atoms, with their mean initial state and the mean screening of up to three of them. A shift's initial-state part is that of the core's Kohn–Sham level in the ground state, and its final-state part is the rest, which comes from how the hole is screened. Each binding energy is calculated as a difference from the same line in a gas, and put on an absolute scale by the measured Si 2p at 107.3 eV in SiH₄ (as given in Ozaki, arXiv:1607.05544, 2016) and O 1s at 539.9 eV in H₂O (as given in Huang, J. Chem. Theory Comput., 20, 7990, 2024). A shift uses no measured value. The valence edge of Si is its bulk's, at the layer's middle in the clean stack, in each functional's own bands, and a crystal's includes spin–orbit coupling. Its distance from this cell's last filled level is our DFT code's, with r²SCAN's for PBEsol. A measurement from the Fermi level is higher by that level's height over the edge. An IAO charge is an atom's charge in our DFT code's intrinsic atomic orbitals, in HSE06, without the hole. Atoms keep their numbers in the clean stack. A depth counts from the plane that divides two layers, which an interface's own atoms can lie on either side of. Both interfaces are Si(001) under nitrided SiO₂. Added atoms follow the last. A change is an atom's binding energy with the defect, less its own in the clean stack. Places in Å count from the defect's centre, with z across the layers.", "mean_lines_of_the_clean_stack": [{"line": "Si 2p", "layer": "Si", "inner_atoms": 90, "of_which_a_hole_counts_in_the_mean": 1, "shift_eV": "the zero", "Si 2p binding energy from the valence edge of Si, eV": {"HSE06": 99.14, "r²SCAN": 99.28, "PBEsol": 99.6}, "standard_deviation_of_their_initial_state_shifts_in_PBEsol_eV": 0.07, "slope_of_the_layer's_initial_state_shifts_along_z_in_PBEsol_eV_per_nm": 0.01, "part of the line that is screening by the other layers, in the continuum model, eV": 0.02}, {"line": "Si 2p", "layer": "amorphous SiO₂", "inner_atoms": 15, "of_which_a_hole_counts_in_the_mean": 3, "shift_eV": {"HSE06": 4.03, "r²SCAN": 4.15, "PBEsol": 3.76}, "Si 2p binding energy from the valence edge of Si, eV": {"HSE06": 103.17, "r²SCAN": 103.43, "PBEsol": 103.36}, "standard_deviation_of_their_initial_state_shifts_in_PBEsol_eV": 0.15, "slope_of_the_layer's_initial_state_shifts_along_z_in_PBEsol_eV_per_nm": -0.05, "part of the line that is screening by the other layers, in the continuum model, eV": -0.24}, {"line": "O 1s", "layer": "amorphous SiO₂", "inner_atoms": 36, "of_which_a_hole_counts_in_the_mean": 3, "shift_eV": "the zero", "O 1s binding energy from the valence edge of Si, eV": {"HSE06": 532.2, "r²SCAN": 532.53, "PBEsol": 532.69}, "standard_deviation_of_their_initial_state_shifts_in_PBEsol_eV": 0.14, "slope_of_the_layer's_initial_state_shifts_along_z_in_PBEsol_eV_per_nm": -0.05, "part of the line that is screening by the other layers, in the continuum model, eV": -0.22}], "the_same_atoms_in_the_clean_stack": [{"atom": "Si129", "place": "1.3 Å into the Si from interface 1", "bonds_angstrom": {"O240": 1.677, "Si118": 2.355, "Si119": 2.355, "Si128": 2.515}, "iao_charge": 0.53, "Si 2p shift, eV": {"HSE06": 1.1, "r²SCAN": 1.1, "PBEsol": 0.98}, "parts_of_PBEsol's_shift_eV": {"initial_state": 0.73, "final_state": 0.25}}, {"atom": "Si128", "place": "1.2 Å into the Si from interface 1", "bonds_angstrom": {"N142": 1.764, "Si117": 2.351, "Si112": 2.376, "Si129": 2.515}, "iao_charge": 0.41, "Si 2p shift, eV": {"HSE06": 0.82, "r²SCAN": 0.82, "PBEsol": 0.72}, "parts_of_PBEsol's_shift_eV": {"initial_state": 0.52, "final_state": 0.2}}, {"atom": "O240", "place": "0.2 Å into the amorphous SiO₂ from interface 1", "bonds_angstrom": {"Si174": 1.623, "Si129": 1.677}, "bond_angles_degrees": [132], "iao_charge": -0.9, "O 1s shift, eV": {"HSE06": -0.76, "r²SCAN": -0.8, "PBEsol": -0.79}, "parts_of_PBEsol's_shift_eV": {"initial_state": 0.23, "final_state": -1.02}}], "with_the_defect": [{"charge": "0", "net_spin_moment_mu_B": 0, "Fermi levels at which our DFT code's HSE06 has it lowest of the charges that stayed at the defect, in eV over the valence edge of Si where that layer comes nearest, in a gap of 1.13 eV": [0.0, 1.13], "place": "1.3 Å into the Si from interface 1", "new_bonds_angstrom": {"Si128–H264": 1.5, "Si129–H263": 1.51}, "broken_bonds_angstrom": {"Si128–Si129": 3.97}, "atoms_with_a_hole": [{"atom": "Si129", "which": "bonded to the added H", "place": "1.3 Å into the Si from interface 1", "bonds_angstrom": {"H263": 1.508, "O240": 1.64, "Si118": 2.339, "Si119": 2.339}, "iao_charge": 0.7, "Si 2p shift, eV": {"HSE06": 1.24, "r²SCAN": 1.24, "PBEsol": 1.07}, "parts_of_PBEsol's_shift_eV": {"initial_state": 0.63, "final_state": 0.44}, "change_eV": {"HSE06": 0.14, "r²SCAN": 0.15, "PBEsol": 0.09}, "parts_of_PBEsol's_change_eV": {"initial_state": -0.1, "final_state": 0.19}}, {"atom": "Si128", "which": "bonded to the added H", "place": "1.3 Å into the Si from interface 1", "bonds_angstrom": {"H264": 1.502, "N142": 1.748, "Si117": 2.325, "Si112": 2.355}, "iao_charge": 0.55, "Si 2p shift, eV": {"HSE06": 0.81, "r²SCAN": 0.83, "PBEsol": 0.69}, "parts_of_PBEsol's_shift_eV": {"initial_state": 0.26, "final_state": 0.43}, "change_eV": {"HSE06": -0.01, "r²SCAN": 0.02, "PBEsol": -0.03}, "parts_of_PBEsol's_change_eV": {"initial_state": -0.26, "final_state": 0.23}}, {"atom": "O240", "which": "2.0 Å from the defect's centre", "place": "0.3 Å into the amorphous SiO₂ from interface 1", "bonds_angstrom": {"Si174": 1.612, "Si129": 1.64}, "bond_angles_degrees": [149], "iao_charge": -0.9, "O 1s shift, eV": {"HSE06": -0.6, "r²SCAN": -0.62, "PBEsol": -0.63}, "parts_of_PBEsol's_shift_eV": {"initial_state": 0.25, "final_state": -0.88}, "change_eV": {"HSE06": 0.16, "r²SCAN": 0.18, "PBEsol": 0.16}, "parts_of_PBEsol's_change_eV": {"initial_state": 0.02, "final_state": 0.14}}], "near_atoms_angstrom": {"Si129": [-0.39, 1.18, -0.04], "H264": [0.41, -1.17, 0.22], "O240": [-0.41, 1.06, 1.6], "Si119": [1.66, 1.28, -1.16], "Si118": [-2.05, 0.08, -1.26], "Si128": [0.79, -2.62, 0.05], "H263": [-0.81, 2.61, -0.23], "O228": [-1.12, -1.23, 2.59], "Si174": [-1.01, 0.35, 2.92], "Si110": [2.21, -0.55, -2.53], "N142": [0.58, -3.3, 1.64], "Si117": [-0.89, -3.44, -1.33], "Si112": [2.83, -2.35, -1.11], "Si157": [-0.89, -2.86, 2.46], "Si109": [1.05, 3.11, -2.54], "Si106": [-2.69, 1.93, -2.55], "Si126": [-1.47, 4.62, 0.11], "Si165": [-0.99, 4.32, 2.4], "Si115": [-3.25, 3.73, -1.14], "Si120": [0.39, 4.94, -1.25], "Si160": [1.82, -4.0, 2.63], "H132": [1.42, -5.08, 0.3], "O195": [3.21, -4.09, 1.81]}, "PBEsol's initial-state changes of the near atoms' lines, with no hole, eV": {"Si129 2p": -0.1, "O240 1s": 0.02, "Si119 2p": -0.01, "Si118 2p": 0.07, "Si128 2p": -0.26, "O228 1s": 0.03, "Si174 2p": 0.02, "Si110 2p": 0.08, "N142 1s": -0.1, "Si117 2p": -0.02, "Si112 2p": -0.01, "Si157 2p": 0.05, "Si109 2p": -0.09, "Si106 2p": -0.06, "Si126 2p": -0.05, "Si165 2p": -0.01, "Si115 2p": -0.05, "Si120 2p": -0.02, "Si160 2p": -0.11, "O195 1s": -0.01}}], "agreement_of_the_functionals_on_the_changes": {"margin": 0.1, "all methods": {"on_each_atom's_sign": {"agree": 1, "disagree": 0, "too_close_to_tell": 2}, "on_each_pair's_order": {"agree": 2, "disagree": 0, "too_close_to_tell": 1}}, "r²SCAN against HSE06": {"on_each_atom's_sign": {"agree": 2, "disagree": 0, "too_close_to_tell": 1}, "on_each_pair's_order": {"agree": 2, "disagree": 0, "too_close_to_tell": 1}, "mean_difference": 0.02, "mean_absolute_difference_as_percent_of_the_mean_size": 19.4, "mean_absolute_difference_in_changes_between_atoms_as_percent_of_their_mean_size": 11.8}, "PBEsol against HSE06": {"on_each_atom's_sign": {"agree": 1, "disagree": 0, "too_close_to_tell": 2}, "on_each_pair's_order": {"agree": 2, "disagree": 0, "too_close_to_tell": 1}, "mean_difference": -0.0233, "mean_absolute_difference_as_percent_of_the_mean_size": 22.6, "mean_absolute_difference_in_changes_between_atoms_as_percent_of_their_mean_size": 29.4}}, "median minutes for one hole on 32 CPUs, with each functional starting from the last one's orbitals": {"PBEsol": 4.2, "r²SCAN": 5.2, "HSE06": 23.0}, "run_times": ["single points of the ground state in VASP, in PBEsol, then r²SCAN, then HSE06, 2 runs (262 to 264 atoms): 2,031 to 2,719 s each on 32 vCPUs (AMD EPYC).", "single points with a core hole in VASP, in PBEsol, then r²SCAN, then HSE06, 13 runs (262 to 264 atoms): 1,313 to 2,740 s each on 32 vCPUs (AMD EPYC, Intel Xeon)."]}